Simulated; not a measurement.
{"formula": "Mg2HgCdSe4", "space_group": "I-42m", "property": "point defect", "of": {"defect": "Hg on Cd's site"}, "method": {"name": "r²SCAN+rVV10 supercell at one k-point, searched from several starting structures in PBEsol, corrected for its size, and set against HSE06's band edges", "program": "VASP 6.6.1, with our DFT code for the band edges and the permittivity, and pydefect 0.10.1 for the correction"}, "notes": ["Charges from +2 to −2 were calculated, in a supercell of 48 atoms whose images lie 11.3 Å apart. There, at one mean-value k-point, away from Γ, VASP relaxed 16 defect structures with PBEsol, and then, with r²SCAN+rVV10, the best at each charge that the defect held. A relaxation stops, often at its first step in the second functional, once it is predicted to gain under 4 meV more in the first or 8 meV in the second, and that gain is counted. One that runs out of steps may have up to 50 meV left. The size correction (after Kumagai and Oba) uses a static permittivity of 9.5 to 10.3 by axis.", "An electron that might trap itself beside it wasn't sought. Only the nearest neighbours are listed, so longer bonds may be left out.", "The remaining notes are on the crystal's structure and ground state.", "The gap in r²SCAN+rVV10 is typically 20 to 30% too narrow, by our tests.", "With spin–orbit coupling a gap in r²SCAN+rVV10 is usually too narrow, so it needn't be nearer the real one than the gap without."], "values": {"host_band_gap_eV": 1.98, "stable_charges": [0], "transition_levels": [], "formation_energy_with_fermi_level_at_valence_band_top_eV": {"+2": 0.11, "0": 0.08}, "formation_energy_with_fermi_level_in_mid_gap_eV": 0.08, "growth_for_these_energies": {"favours_the_defect": "most", "chemical_potentials_from_elements_at_0_K_eV": {"Hg": 0.0, "Cd": -0.95}, "in_equilibrium_with": ["the phases into which the crystal would decompose, in its place", "solid CdSe from the Materials Project", "solid HgSe from the Materials Project"]}}, "structure": {"cell": {"a": 6.047, "c": 11.946}, "sites": [["Mg", "4d", 0, 0.5, 0.25], ["Hg", "2a", 0, 0, 0], ["Cd", "2b", 0, 0, 0.5], ["Se", "8i", 0.2481, 0.2481, 0.3686]], "relaxed_in": "r²SCAN+rVV10", "starting_structure": "a calculated one from the Alexandria database"}, "ground_state": {"method": "r²SCAN+rVV10", "program": "our DFT code", "energy_above_hull_meV_per_atom": 26, "magnetic_order": "none"}, "notes_on_the_results": {"notes": ["Aligned by the mean electrostatic potential, HSE06's valence-band top lies 0.29 eV below r²SCAN+rVV10's, and its conduction-band bottom 0.20 eV above r²SCAN+rVV10's, whose gap is 1.49 eV with the supercell's settings. These values leave out spin–orbit coupling, which narrows the ground state's gap by 0.11 eV. Unless it is said below, a deep level stays put while those edges move, so its depth changes by that edge's shift.", "The defect is neutral at every Fermi level, with no level in the gap. No positive state was found to be stable in the gap (though the crossing (+2/0) lies only 0.02 eV inside the valence band).", "At a charge of 0, it has 4 Se at 2.67 Å, where Cd had 4 Se at 2.64 Å.", "At a charge of +2 it or the atoms near it can rearrange, but the best such structure that was found misses being stable by 0.03 eV where it comes nearest: it has 4 Se at 2.49 to 3.03 Å, where Cd had 4 Se at 2.64 Å, and lies 1.0 Å off the site, and 2 Se atoms have moved 0.9 Å towards the defect's site, and two Se have formed a bond of 2.43 Å.", "These energies put the crystal 26 meV per atom above its competing phases of other formulas, which is within the functional's error, so it is taken as level with them, which narrows the chemical potentials' range or fixes them."], "on_the_method": {"known_error": "This sort of defect wasn't checked systematically, but donors' levels deeper than 0.1 eV were 0.4 eV from measured ones on average, and anion vacancies' 0.6 eV; formation energies were 0.5 eV off for Schottky and Frenkel pairs, nearly all in halides, and a like calculation of neutral oxygen vacancies was 0.8 eV off."}}, "run_times": {"this_property": ["Our DFT code, r²SCAN single point, 2 runs (8 atoms): 9 s (75 k-points) and 14 s (200 k-points) on 4 vCPUs (AMD EPYC).", "Our DFT code, r²SCAN single point with band energies, 2 runs (8 atoms, 75 k-points): 8 s (bands at 3 k-points) and 26 s (bands at 49 k-points) on 4 vCPUs (AMD EPYC).", "Our DFT code, HSE06 single point with band energies (8 atoms, 75 k-points, bands at 1 k-point): 48 s on 16 vCPUs (AMD EPYC).", "Our DFT code, r²SCAN single point with band energies (8 atoms, 5×5×5 k-mesh, bands at 4 k-points): 7 s on 4 vCPUs (Intel Xeon 6975P-C).", "Our DFT code, r²SCAN DFPT Γ-point phonons, permittivity and Born charges with their ground state (8 atoms, 75 k-points, 7×7×7 k-mesh for the density and further k-points of its own for the field's response): 2.9 min on 4 vCPUs (Intel Xeon Platinum 8488C).", "pydefect, finite-size charge corrections, 15 runs: 2 to 3 s each on 4 vCPUs (AMD EPYC), summing to 38 s.", "Its runs, timed or not, include those on the perfect crystal, and any on an element, but not those behind its hull of competing phases."]}}